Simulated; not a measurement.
{"formula": "ZnSnSb2", "space_group": "I-42d", "property": "core-level binding energy in X-ray photoemission", "of": {"line": "Zn 2p3/2"}, "method": {"name": "HSE06 without the valence electrons' spin–orbit coupling, with a core electron taken out of one atom in a supercell of 64 atoms, and the valence electrons relaxed (ΔSCF)", "program": "dft", "known_error": "In our tests without moments, this calculation in HSE06 put 15 measured lines of elements past Ti too low by 0.4 to 2.8 eV, so only differences between one element's crystals should be set against measurements."}, "notes": ["The hole leaves the supercell charged. The DFT code adds 0.10 eV for its periodic images, with the electrons' permittivity of 17.1 to 17.3 that it gives in r²SCAN.", "Counted from the valence band's top, an energy tells as much of that top as of the atom's charge, and a spectrum that is counted from the Fermi level would lie higher.", "If the valence band's top is mainly of the p states of Sb, spin–orbit coupling would raise it, and the energy with it, by tenths of an eV.", "The energies are the calculation's own, with no measured line to set their scale. In the supercell, the DFT code's search for a lower state of the electrons was off. Satellites, vibrations and surfaces are left out.", "The remaining notes are on the crystal's structure and ground state.", "With spin–orbit coupling a gap in r²SCAN+rVV10 is usually too narrow, so it needn't be nearer the real one than the gap without."], "caution": "The crystal's structure or ground state is in some doubt; see the notes after the results.", "structure": {"cell": {"a": 6.277, "c": 12.607}, "sites": [["Zn", "4a", 0, 0, 0], ["Sn", "4b", 0, 0, 0.5], ["Sb", "8d", 0.2234, 0.25, 0.125]], "relaxed_in": "r²SCAN+rVV10", "starting_structure": "a calculated one from the Materials Project"}, "values": {"binding_energy_from_the_valence_band_top_eV": 1018.92, "counted_from": "the valence band's top"}, "ground_state": {"method": "r²SCAN+rVV10", "program": "dft", "energy_above_hull_meV_per_atom": 0, "magnetic_order": "none"}, "notes_on_the_results": {"notes": ["The same calculation in plain r²SCAN gives 1024.40 eV. Part of that difference is the core's own, and alike in all of the element's crystals.", "The remaining notes are on the crystal's structure and ground state.", "In r²SCAN+rVV10, a gap as narrow as this crystal's is often half the real one, or less."]}, "run_times": {"this_property": ["HSE06 single point (8 atoms, 72 k-points): 28 s on 16 vCPUs (AMD EPYC).", "r²SCAN DFPT permittivity and Born charges with their ground state (8 atoms, 147 k-points, 10×10×10 k-mesh for the density and further k-points of its own for the field's response): 1.9 min on 16 vCPUs (AMD EPYC).", "pydefect, image-charge correction: 2 s on 4 vCPUs (AMD EPYC).", "HSE06 ΔSCF core-level binding energy from a ground state and a spin-polarised core-hole run (64 atoms, 9 k-points): 66 min on 32 vCPUs (AMD EPYC).", "r²SCAN+rVV10 single point (8 atoms, 72 k-points): 9 s on 4 vCPUs (AMD EPYC).", "r²SCAN single point (8 atoms, 72 k-points): 8 s on 4 vCPUs (AMD EPYC).", "r²SCAN ΔSCF core-level binding energy from a ground state and a spin-polarised core-hole run (64 atoms, 9 k-points): 3.5 min on 16 vCPUs (AMD EPYC).", "Together these used 37 vCPU-hours."]}}